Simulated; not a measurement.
{"formula": "Li3AgU3Se8", "space_group": "R-3m", "property": "orbital make-up of the electronic states", "method": {"name": "r²SCAN, with Löwdin's projections of the states", "program": "our DFT code", "known_error": "In our tests on 61 crystals, our DFT code and VASP agreed within 0.05 eV on a centre and 1 point on a share nine times in ten, but another choice of orbitals often changes a share by 10 to 60% of itself, and typically moves a centre by 0.1 eV, or by 0.3 for an early metal's d and 0.7 for a metal's p."}, "notes": ["Our DFT code projects the states on free atoms' orbitals, made orthogonal by Löwdin's method, and our own script averages over energy, so counts and shares are approximate.", "A shell's centre is the mean energy of the middle 80% of its filled states, over all its element's atoms, and its marks are the means around their 10% and 90% points. Its count includes its share of the bonds, so a formally empty shell has one too.", "Energies are from the valence-band top, and states are counted down to −12 eV, or −17 for U 6d and Se 4p. A shell may have gaps between its marks, so its centre is a mean and needn't be a level. Weight in a distant band can pull a mark far out, and the centre too.", "In reality the 5f states of U are much changed by spin–orbit coupling and by correlation, which are left out, so their figures are only a rough guide.", "The shares of the highest filled and the lowest empty state are means over any states that are degenerate with them. Those within 0.3 eV can differ, since a flatter band nearby can outweigh that state.", "The rest of the states lies in shells that aren't named, such as most elements' outer s, or in no orbital, as between the atoms. Most metals' empty p shells aren't projected on, so their neighbours' counts and shares take in part of that weight.", "The d shell of U is wide enough to take in part of the neighbours' states, so its weight in the filled states can be too high.", "These states are calculated without spin–orbit coupling, which would split Se 4p.", "The remaining notes are on the crystal's structure and ground state.", "A partly filled 5f shell has several states in r²SCAN, and a calculation can end in one that is up to 0.1 eV per atom above the lowest, with another gap and another ranking of the magnetic orders.", "The ground state's moments on uranium are the spins alone, without the orbital moments that spin–orbit coupling brings. The real moments on uranium, and their order, may be quite different, or they may vanish.", "r²SCAN puts the filled 5f levels of uranium too high and the empty ones too low, so the real gap may be much wider than r²SCAN's.", "r²SCAN can choose the wrong magnetic order, or give one to a crystal that really has none."], "caution": "The crystal's structure or ground state is in some doubt; see the notes after the results.", "structure": {"cell": {"a": 8.133, "c": 19.415}, "sites": [["Li", "9d", 0.5, 0, 0.5], ["Ag", "3a", 0, 0, 0], ["U", "9e", 0.5, 0, 0], ["Se", "6c", 0, 0, 0.2458], ["Se", "18h", 0.162, 0.838, 0.5843]], "relaxed_in": "r²SCAN", "starting_structure": "a calculated one from the Alexandria database"}, "values": {"filled_shells": {"Ag 4d": {"electrons_per_atom": 9.8, "centre_eV": -3.45, "lower_mark_eV": -4.1, "upper_mark_eV": -1.8}, "U 6d": {"electrons_per_atom": 2.4, "centre_eV": null, "lower_mark_eV": null, "upper_mark_eV": -1.8}, "U 5f": {"electrons_per_atom": 2.9, "centre_eV": -0.89, "lower_mark_eV": -2.4, "upper_mark_eV": -0.2}, "Se 4p": {"electrons_per_atom": 4.6, "centre_eV": -2.76, "lower_mark_eV": -4.2, "upper_mark_eV": -1.3}}, "shares_within_0.3_eV_of_the_valence_band_top_percent": {"U 5f": 56, "Se 4p": 31, "U 6d": 6, "Ag 4d": 6, "the rest": 1}, "shares_within_0.3_eV_of_the_conduction_band_bottom_percent": {"U 5f": 80, "Se 4p": 11, "U 6d": 6, "Ag 4d": 1, "the rest": 2}, "shares_of_the_highest_filled_state_percent": {"Se 4p": 53, "U 5f": 33, "Ag 4d": 10, "U 6d": 3, "the rest": 1}, "shares_of_the_lowest_empty_state_percent": {"U 5f": 93, "Se 4p": 4, "U 6d": 1, "the rest": 2}}, "ground_state": {"method": "r²SCAN", "program": "our DFT code", "energy_above_hull_meV_per_atom": 44, "magnetic_order": "antiferromagnetic"}, "notes_on_the_results": {"notes": ["Part of U 6d lies far down, among the s bands, which pull its lower mark down to −12.8 eV, and can pull its centre too, which comes out at −4.40 eV, so neither is given as a value.", "The remaining notes are on the crystal's structure and ground state.", "The ground state's band edges weren't searched for again with spin–orbit coupling, so its gap with that may be too wide."]}, "run_times": {"this_property": ["Our DFT code, r²SCAN single point with density of states (30 atoms, 5×5×5 k-mesh, 8×8×8 k-mesh for the density of states, spin-polarised): 6.8 min on 16 vCPUs (Intel Xeon)."]}}